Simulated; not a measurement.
{"material": "KCu4Se3", "space_group": "P4/mmm (123)", "method": "Plane-wave PAW DFT in our DFT code, on a perfect, fully ordered crystal, which may really be disordered, or stable only at another pressure or temperature. The main method, r²SCAN, relaxed it at 0 K within its space group, and searched its primitive cell for a lower electronic or magnetic state. Its Fermi surface is in r²SCAN, PBEsol, LAK (the meta-GGA of Lebeda, Aschebrock and Kümmel), HSE06 and r²SCAN with spin–orbit coupling, all from that structure and any moments, with no further search. Spin–orbit coupling is left out unless it's named. The interpolated bands were cut into sheets at a row of energies, for a thermal mean at 295 K, and Chambers's formula was summed over the electrons' semiclassical orbits on them, without magnetic breakdown. Except in any section on phonons, the scattering isn't calculated. Every state is assumed to have either the same mean free path λ or the same relaxation time, whose size then cancels from the weak-field Hall coefficient.", "definitions": "The Hall tensor R is that of E = (R B) × J, and is negative for electrons. Its mean is a third of its trace. The Hall density is 1/|eR|, from that mean, and counts the carriers only for a single round pocket. ρλ is the resistivity times an equal path, and its mean is that of the mean conductivity. The Hall mobility is the size of the mean R over the mean resistivity, so in an anisotropic metal it mixes directions. It's left out where the anisotropy is extreme, or puts it above the mobility for every choice of axes. The ballistic conductance is per area of the named plane. x lies along a, y in the plane of a and b, and z at right angles to both.", "tests": "Our tests, as shares of a Hall tensor's largest component (or of 0.5e-10 m³/C, if that is more), for assumed scattering: in the main method, finer meshes and sheets moved about 4,000 metals' tensors at 0 K by a median 0.3%, about one in 100 by over 10%, and the worst by 56%. Our own sum over the triangles stands in for the orbits where the usual sheets failed, where ρλ differs over tenfold between directions, or where the tensors at 0 and 295 K lie very far apart. In PBEsol, VASP with BoltzTraP2 repeated 131 cells of up to 8 atoms within a median 2.5% for equal paths and 5% for equal times, though a tenth were over about 20% off, and the worst 73%. The finer settings moved the mean transverse magnetoresistance at 100 T nm by a median 0.3% of itself and up to 20%, where it's over 0.001%. HSE06's k-mesh is twice as coarse as the others', and neither it nor the phonons' meshes were tested.", "lab_check": "Our Hall coefficients missed their lab check, which was fixed beforehand for equal paths. In 15 nonmagnetic compounds at room temperature, two of them silicides and none an aluminide, the main method's differed from the measured ones by a median 59%, with one sign wrong, and 5 of 14 elements' signs were wrong too. For equal times the compounds' differed by 57%, with no sign wrong. With the phonons' own scattering they differed by 39%, with no sign wrong, in the 14 that gave a value. Most of the measurements are of films or were read off figures, and three doubtful ones were left out. Other studies of three of our worst misses, which we looked for only afterwards, differ from those used by up to tenfold and lie nearer to ours, so these figures may overstate our errors up to twofold.", "series": ["Crystals in P4/mmm with 4 Cu, 1+2 Se and 1 X in the primitive cell: Hall coefficients"], "doubts": ["Some of these results are doubtful; see the notes after them."], "with_the_phonons'_scattering": "Its phonons weren't calculated, so its stability is unchecked too.", "Hall_coefficient_at_295_K_for_assumed_scattering_1e-10_m3_C": {"r²SCAN": {"equal_mean_free_paths": {"field along a": 12.1, "field along c": 5.91, "mean": 10.0}, "equal_relaxation_times": {"field along a": 11.3, "field along c": 2.63, "mean": 8.41}}, "PBEsol": {"equal_mean_free_paths": {"field along a": 12.4, "field along c": 5.42, "mean": 10.0}, "equal_relaxation_times": {"field along a": 11.8, "field along c": 2.11, "mean": 8.58}}, "LAK": {"equal_mean_free_paths": {"field along a": 11.5, "field along c": 6.18, "mean": 9.73}, "equal_relaxation_times": {"field along a": 10.9, "field along c": 3.01, "mean": 8.3}}, "HSE06": {"equal_mean_free_paths": {"field along a": 11.6, "field along c": 6.85, "mean": 10.0}, "equal_relaxation_times": {"field along a": 10.8, "field along c": 3.89, "mean": 8.5}}, "r²SCAN with spin–orbit coupling": {"equal_mean_free_paths": {"field along a": 12.4, "field along c": 5.97, "mean": 10.3}, "equal_relaxation_times": {"field along a": 10.2, "field along c": 2.69, "mean": 7.72}}}, "its_mean_for_equal_paths": {"sign": "All 5 methods with a value have it positive, though they share that assumption.", "range_across_methods_1e-10_m3_C": 0.57, "as_percent_of_their_mean_size": 5.7}, "from_that_mean": {"r²SCAN": {"sign": "as of holes", "Hall_density_1e22_per_cm3": 0.623, "Hall_density_per_atom": 0.121, "Hall_mobility_for_each_nm_of_path_cm2_V_s": 3.11}, "PBEsol": {"sign": "as of holes", "Hall_density_1e22_per_cm3": 0.621, "Hall_density_per_atom": 0.121, "Hall_mobility_for_each_nm_of_path_cm2_V_s": 3.11}, "LAK": {"sign": "as of holes", "Hall_density_1e22_per_cm3": 0.641, "Hall_density_per_atom": 0.124, "Hall_mobility_for_each_nm_of_path_cm2_V_s": 3.02}, "HSE06": {"sign": "as of holes", "Hall_density_1e22_per_cm3": 0.622, "Hall_density_per_atom": 0.121, "Hall_mobility_for_each_nm_of_path_cm2_V_s": 3.06}, "r²SCAN with spin–orbit coupling": {"sign": "as of holes", "Hall_density_1e22_per_cm3": 0.607, "Hall_density_per_atom": 0.118, "Hall_mobility_for_each_nm_of_path_cm2_V_s": 3.16}}, "by_band_in_r²SCAN_for_equal_paths": {"about": "The bands near the Fermi level, upwards in energy, but for those with next to no part. Two that a screw axis sticks together on a face of the zone count as one.", "bands": [{"percent_of_the_conductivity": 9.5, "part_of_the_mean_Hall_coefficient_1e-10_m3_C": 5.74}, {"percent_of_the_conductivity": 30.6, "part_of_the_mean_Hall_coefficient_1e-10_m3_C": 4.03}, {"percent_of_the_conductivity": 60.0, "part_of_the_mean_Hall_coefficient_1e-10_m3_C": 0.254}]}, "magnetoresistance": {"about": "The rise of the resistivity in a field, in % and to no finer than 0.001, for equal paths. It depends only on the field times the path. A mean is over fields and currents along x, y and z. These values have no lab check.", "transverse_mean": {"r²SCAN": {"100 T nm": 0.97, "1000 T nm": 42.0}, "PBEsol": {"100 T nm": 1.1, "1000 T nm": 49.0}, "LAK": {"100 T nm": 0.94, "1000 T nm": 40.0}, "HSE06": {"100 T nm": 0.81, "1000 T nm": 36.0}, "r²SCAN with spin–orbit coupling": {"100 T nm": 0.92, "1000 T nm": 42.0}}, "longitudinal_mean": {"r²SCAN": {"100 T nm": 0.33, "1000 T nm": 5.1}, "PBEsol": {"100 T nm": 0.39, "1000 T nm": 6.5}, "LAK": {"100 T nm": 0.32, "1000 T nm": 4.8}, "HSE06": {"100 T nm": 0.25, "1000 T nm": 3.3}, "r²SCAN with spin–orbit coupling": {"100 T nm": 0.3, "1000 T nm": 5.0}}, "in_r²SCAN_at_100_T_nm": {"field along x": {"current along x": 0.098, "current along y": 0.31, "current along z": 1.8}, "field along y": {"current along x": 0.31, "current along y": 0.098, "current along z": 1.8}, "field along z": {"current along x": 0.78, "current along y": 0.78, "current along z": 0.8}}}, "Fermi_surface": {"r²SCAN": {"rho_lambda_1e-16_ohm_m2": {"along a": 23.8, "along c": 110.0, "mean": 32.2}, "mean_speed_1e5_m_s": 3.37, "ballistic_conductance_1e15_S_m2": {"(001)": 0.105, "(100)": 0.285, "(110)": 0.27, "(101)": 0.271, "(111)": 0.263}}, "PBEsol": {"rho_lambda_1e-16_ohm_m2": {"along a": 23.6, "along c": 121.0, "mean": 32.3}, "mean_speed_1e5_m_s": 3.43, "ballistic_conductance_1e15_S_m2": {"(001)": 0.101, "(100)": 0.287, "(110)": 0.272, "(101)": 0.271, "(111)": 0.264}}, "LAK": {"rho_lambda_1e-16_ohm_m2": {"along a": 24.0, "along c": 104.0, "mean": 32.3}, "mean_speed_1e5_m_s": 3.3, "ballistic_conductance_1e15_S_m2": {"(001)": 0.107, "(100)": 0.283, "(110)": 0.268, "(101)": 0.27, "(111)": 0.261}}, "HSE06": {"rho_lambda_1e-16_ohm_m2": {"along a": 24.1, "along c": 115.0, "mean": 32.7}, "mean_speed_1e5_m_s": 4.5, "ballistic_conductance_1e15_S_m2": {"(001)": 0.0969, "(100)": 0.28, "(110)": 0.266, "(101)": 0.267, "(111)": 0.26}}, "r²SCAN with spin–orbit coupling": {"rho_lambda_1e-16_ohm_m2": {"along a": 23.9, "along c": 118.0, "mean": 32.5}, "mean_speed_1e5_m_s": 3.31, "ballistic_conductance_1e15_S_m2": {"(001)": 0.0996, "(100)": 0.285, "(110)": 0.267, "(101)": 0.27, "(111)": 0.26}}}, "at_0_K": {"Hall_coefficient_1e-10_m3_C": {"r²SCAN": {"equal_mean_free_paths": {"field along a": 11.2, "field along c": 4.03, "mean": 8.84}, "equal_relaxation_times": {"field along a": 11.4, "field along c": 2.29, "mean": 8.33}}}, "largest_change_of_a_component_with_finer_meshes_and_sheets_in_r²SCAN": {"equal_mean_free_paths": {"1e-10_m3_C": 0.038, "percent_of_the_largest_component": 0.3}, "equal_relaxation_times": {"1e-10_m3_C": 0.029, "percent_of_the_largest_component": 0.3}}}, "copper_calculated_likewise": {"Hall_coefficient_at_295_K_1e-10_m3_C": {"with_the_phonons'_scattering": {"r²SCAN": -0.399, "PBEsol": -0.389, "RPBE": -0.477}, "equal_mean_free_paths": {"r²SCAN": -0.357, "PBEsol": -0.358, "LAK": -0.35, "HSE06": -0.375}, "equal_relaxation_times": {"r²SCAN": -0.452, "PBEsol": -0.453, "LAK": -0.444, "HSE06": -0.472}}, "transverse_magnetoresistance_at_100_T_nm_percent": {"r²SCAN": 0.027, "PBEsol": 0.027, "LAK": 0.027, "HSE06": 0.028}}, "structure_in_r²SCAN": {"conventional_cell": {"lengths_A": [3.9698, 3.9698, 9.8498], "angles_deg": [90.0, 90.0, 90.0]}, "primitive_vectors_A": [[3.9698, 0.0, 0.0], [0.0, 3.9698, 0.0], [0.0, 0.0, 9.8498]], "fractional_sites": [["K", 0.0, 0.0, 0.0], ["Cu", 0.0, 0.5, 0.3389], ["Cu", 0.5, 0.0, 0.3389], ["Cu", 0.0, 0.5, 0.6611], ["Cu", 0.5, 0.0, 0.6611], ["Se", 0.0, 0.0, 0.5], ["Se", 0.5, 0.5, 0.1995], ["Se", 0.5, 0.5, 0.8005]]}, "notes_on_the_results": {"doubts": ["In HSE06 the program warned of a possible lower state, with a gap or unpaired spins, though true metals can get that warning too. None was searched for.", "In r²SCAN its ρλ differs 4.6-fold between directions, so a polycrystal's Hall coefficient can lie far from this mean."]}, "run_times": ["r²SCAN relaxation of the crystal, with a search for lower electronic states, in our DFT code (8 atoms): 184 s on 32 vCPUs (Intel Xeon).", "r²SCAN Fermi sheets at 295 K, with their orbits in a magnetic field, in our DFT code (8 atoms): 157 s on 16 vCPUs (Intel Xeon).", "r²SCAN Fermi sheets at 0 K, with their orbits in a magnetic field, in our DFT code, 2 runs (8 atoms): 17 to 66 s each on 16 vCPUs (Intel Xeon).", "PBEsol Fermi sheets at 295 K, with their orbits in a magnetic field, in our DFT code (8 atoms): 95 s on 16 vCPUs (Intel Xeon).", "LAK Fermi sheets at 295 K, with their orbits in a magnetic field, in our DFT code (8 atoms): 88 s on 16 vCPUs (Intel Xeon).", "HSE06 Fermi sheets at 295 K, with their orbits in a magnetic field, in our DFT code (8 atoms): 98 s on 16 vCPUs (Intel Xeon).", "r²SCAN with spin–orbit coupling Fermi sheets at 295 K, with their orbits in a magnetic field, in our DFT code (8 atoms): 73 s on 16 vCPUs (AMD EPYC)."]}